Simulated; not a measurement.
{"formula": "Mn2VSe4", "space_group": "C2/m", "property": "band gap", "method": {"name": "HSE06, without phonons or spin–orbit coupling", "program": "dft", "known_error": "In our tests HSE06 and r²SCAN disagreed on which magnets are half-metals, as on Co₂MnSi and Co₂FeSi, and we have no test of one spin's gap against measurement."}, "notes": ["HSE06 exaggerates a metal's splitting of the spins, and can make a half-metal of one that really has no such gap, or no moments.", "The calculation keeps the crystal's symmetry, so it could miss a gap that needs orbitals or charges to order, or atoms to pair.", "The remaining notes are on the crystal's structure and ground state.", "Without a U, r²SCAN can turn an insulating sulfide or selenide with moments into a metal, as r²SCAN did GaV₄S₈ in our tests, though most such metals had no gap in HSE06 either.", "r²SCAN can give a metal moments that are too large, or that the real one lacks, and can choose the wrong order."], "values": {"band_gap_eV": 0.0, "gap_of_one_spin_eV": 1.63}, "structure": {"cell": {"a": 13.185, "b": 3.768, "c": 6.48, "beta": 117.35}, "sites": [["Mn", "4i", 0.268, 0, 0.289], ["V", "2a", 0, 0, 0], ["Se", "4i", 0.1136, 0, 0.4404], ["Se", "4i", 0.3683, 0, 0.0218]], "relaxed_in": "r²SCAN", "starting_structure": "a calculated one from the Alexandria database"}, "ground_state": {"method": "r²SCAN", "program": "dft", "energy_above_hull_meV_per_atom": 33, "band_gap_eV": 0.0, "magnetic_order": "ferromagnetic"}, "notes_on_the_results": {"notes": ["It is a half-metal in HSE06: the minority spin has a gap of 1.63 eV, with the Fermi level about 0.4 eV above the gap's lower edge.", "In r²SCAN it is a half-metal too."]}, "run_times": {"this_property": ["HSE06 single point with band energies, 2 runs (7 atoms, 135 k-points, bands at 16 k-points, spin-polarised): 9.2 to 14 min each on 16 vCPUs (AMD EPYC).", "PBEsol+U single point, 6 runs (7 atoms, 30 k-points, spin-polarised): 6 to 17 s each on 4 vCPUs (AMD EPYC), summing to 64 s.", "PBEsol+U search for the lowest filling of the orbitals (7 atoms, 30 k-points, spin-polarised, light settings): 11 s on 4 vCPUs (AMD EPYC).", "Together these used 6.4 vCPU-hours."]}}